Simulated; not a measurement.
{"formula": "LaAlGe", "space_group": "I4_1md", "property": "Bader charges", "method": {"name": "r²SCAN, with Bader's analysis of the density", "program": "our DFT code", "known_error": "In our tests on over 100 crystals, our DFT code's and VASP's mean charges of an element differed by 0.01 e in the median, and by about 0.3 e at most, in perchlorates, where our DFT code's match a calculation with all the electrons."}, "notes": ["A Bader charge is not an oxidation state: in a salt it's usually smaller, and in an alloy it also counts how the atoms share the space.", "Our own script averages the atoms' charges, and gives any maximum of the density on a bond between two like atoms of a non-metal or metalloid to those atoms.", "Electrons between the atoms, as in an electride, count as an atom's unless the density has a maximum there."], "structure": {"cell": {"a": 4.377, "c": 14.759}, "sites": [["La", "4a", 0, 0, 0], ["Al", "4a", 0, 0, 0.4167], ["Ge", "4a", 0, 0, 0.5837]], "relaxed_in": "r²SCAN", "starting_structure": "a measured one from the Crystallography Open Database"}, "values": {"mean_charges_e": {"La": 1.35, "Al": 0.9, "Ge": -2.24}, "mean_basin_volumes_Å3": {"La": 23.9, "Al": 14.7, "Ge": 32.0}}, "ground_state": {"method": "r²SCAN", "program": "our DFT code", "energy_above_hull_meV_per_atom": 0, "magnetic_order": "none"}, "run_times": {"this_property": ["Our DFT code, r²SCAN single point with Bader charges (6 atoms, 800 k-points): 15 s on 4 vCPUs (AMD EPYC)."]}}